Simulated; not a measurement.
{"material": "monolayer Bi₂Se₃ on ZrSiTe", "family": "contacts to monolayer semiconductors", "design": {"channel": "Bi2Se3", "contact": "ZrSiTe", "face": null}, "system": "monolayer Bi₂Se₃ on ZrSiTe", "channel": "Bi₂Se₃", "contact": "ZrSiTe", "contact_structure": "ZrSiS type", "contact_face": "(001)", "method": "One unstrained sheet on a slab of the contact, relaxed in r²SCAN+rVV10 by our DFT code, with 0.1 eV of Gaussian smearing, from a structure that the learned potential PET-MAD had chosen and relaxed. The Fermi level and the electrostatic potential are from r²SCAN+rVV10 single points in our DFT code. The work of separation is from r²SCAN+rVV10 single points on the whole and its two parts, in our DFT code. The free sheet's HSE06 band edges, from our DFT code, with spin–orbit shifts from HSE06 runs with and without the coupling in our DFT code, are placed by the electrostatic potential at the sheet's innermost atoms. The values are the cells' weighted mean. The check against measurements used spin–orbit shifts from r²SCAN+rVV10 in VASP, and wasn't repeated with the shifts that are used here.", "check_against_measurements": {"summary": "Against published spectra of 18 monolayers on clean conductors (such as those of Bruix et al.), hole barriers were 0.20 eV off (root mean square, and 0.64 at worst), and the change from one channel to another 0.13 eV off, while three monolayer transistors' electron barriers (Xing et al. and Liu et al.) were 0.16 to 0.63 eV under the calculated ones. The change from one contact to another is much less sure: in those spectra it was 0.23 eV off, no better than predicting no change (0.20), and in devices, mostly of thicker flakes that were calculated as one sheet, it was 0.34 eV off against 0.42, a gain that rests on one laboratory's series, with only 5 of 14 large calculated changes measured at half their size or more. One more measured contact gave no result, as its relaxation didn't settle. A later comparison, with one spectrum each of MoSSe, WSSe, PtTe₂, phosphorene, arsenene and PbI₂ (such as that of Sakano et al.), was worse: their hole barriers were 0.38 eV off (0.73 for phosphorene), and a change of channel 0.41 eV, against 0.73 for predicting none. Beyond those, only the dichalcogenides of Mo and W, PtSe₂, InSe and GaSe were compared. The other properties, the metallic compounds and most of the other contacts weren't.", "properties": {"electron barrier": {"bar": "missed, with an error of 0.23 eV in a change of contact in spectra, against 0.20 for predicting no change, though it met the bar in devices and, over all the spectra, for a change of channel", "least_change_taken_as_resolved": "0.45 eV"}, "hole barrier": {"bar": "missed, with an error of 0.23 eV in a change of contact in spectra, against 0.20 for predicting no change, though it met the bar in devices and, over all the spectra, for a change of channel", "least_change_taken_as_resolved": "0.45 eV"}}, "failed": {"a barrier's change between two contacts, against spectra": "an error in a change of 0.23 eV, against a bar of 0.40 and 0.20 for predicting no change, though it beat that against devices"}}, "limits": "This is an ideal, clean and static contact to an undoped sheet, unlike a metal that is evaporated straight onto one. The free sheet's edges are moved rigidly, which leaves out the contact's screening of the gap and the mixing of their states. Barriers read from transistors can be far lower. Only pure Fe, Co and Ni have spin, and no charge density wave is looked for, though a contact's free top layer can relax into one. The sheet can shift one thin slab's work function by up to about 0.3 eV.", "caution": "Some of these results are doubtful; see the notes after them.", "definitions": "The electron barrier is the sheet's conduction edge less the Fermi level, and the hole barrier the Fermi level less its valence edge. The spacing is between the two facing planes of atoms. The work of separation parts the two without letting either relax.", "free_sheet": {"structure": "quintuple layer", "lattice_A": [4.129, 4.129], "ionisation_energy_eV": 6.283, "electron_affinity_eV": 5.511}, "values": {"electron_barrier_eV": -0.488, "hole_barrier_eV": 1.26, "work_function_of_slab_underside_eV": 4.917, "vacuum_level_change_on_adding_sheet_eV": 0.12, "rigid_work_of_separation_J_per_m2": 0.26, "spacing_between_outer_planes_A": 3.452}, "cells": [{"contact_thickness": "1 layer", "contact_strains": [0.0273, -0.0295], "area_A2": 162.45, "weight": 1, "values": {"electron_barrier_eV": -0.488, "hole_barrier_eV": 1.26, "work_function_of_slab_underside_eV": 4.917, "vacuum_level_change_on_adding_sheet_eV": 0.12, "rigid_work_of_separation_J_per_m2": 0.26, "spacing_between_outer_planes_A": 3.452}, "largest_force_eV_per_A": 0.034, "structure_from_learned_potential": {"cell_A": [[-2.065, 10.729, 0.0], [-14.453, -3.576, 0.0], [0.0, 0.0, 31.518]], "symbols": ["Bi", "Bi", "Se", "Se", "Se", "Bi", "Bi", "Se", "Se", "Se", "Bi", "Bi", "Se", "Se", "Se", "Bi", "Bi", "Se", "Se", "Se", "Bi", "Bi", "Se", "Se", "Se", "Bi", "Bi", "Se", "Se", "Se", "Bi", "Bi", "Se", "Se", "Se", "Bi", "Bi", "Se", "Se", "Se", "Bi", "Bi", "Se", "Se", "Se", "Bi", "Bi", "Se", "Se", "Se", "Bi", "Bi", "Se", "Se", "Se", "Te", "Te", "Te", "Te", "Te", "Te", "Te", "Te", "Te", "Te", "Te", "Te", "Zr", "Zr", "Zr", "Zr", "Zr", "Zr", "Zr", "Zr", "Zr", "Zr", "Zr", "Zr", "Si", "Si", "Si", "Si", "Si", "Si", "Si", "Si", "Si", "Si", "Si", "Si", "Si", "Si", "Si", "Si", "Si", "Si", "Si", "Si", "Si", "Si", "Si", "Si", "Zr", "Zr", "Zr", "Zr", "Zr", "Zr", "Zr", "Zr", "Zr", "Zr", "Zr", "Zr", "Te", "Te", "Te", "Te", "Te", "Te", "Te", "Te", "Te", "Te", "Te", "Te"], "positions_A": [[-14.248, -0.147, 22.962], [-12.152, 1.035, 19.093], [-14.226, 2.241, 21.016], [-14.214, -0.135, 17.546], [-12.182, 1.048, 24.513], [-16.315, 3.432, 22.973], [-14.247, 4.622, 19.088], [-16.315, 5.811, 21.001], [-16.331, 3.428, 17.554], [-14.246, 4.62, 24.518], [-10.122, -0.146, 22.948], [-8.037, 1.049, 19.044], [-10.095, 2.248, 21.004], [-10.095, -0.15, 17.482], [-8.055, 1.058, 24.509], [-12.184, 3.43, 22.964], [-10.113, 4.629, 19.061], [-12.179, 5.818, 20.995], [-12.181, 3.399, 17.529], [-10.113, 4.632, 24.513], [-14.249, 7.007, 22.96], [-12.176, 8.191, 19.039], [-14.235, 9.376, 21.011], [-14.25, 6.986, 17.493], [-12.185, 8.202, 24.51], [-6.001, -0.144, 22.95], [-3.923, 1.061, 19.057], [-5.988, 2.251, 20.992], [-5.971, -0.115, 17.46], [-3.929, 1.051, 24.51], [-8.061, 3.431, 22.956], [-5.994, 4.645, 19.086], [-8.059, 5.837, 20.985], [-8.038, 3.447, 17.502], [-5.986, 4.632, 24.513], [-10.127, 7.009, 22.954], [-8.068, 8.218, 19.042], [-10.128, 9.4, 20.993], [-10.129, 6.998, 17.463], [-8.06, 8.209, 24.509], [-1.866, -0.143, 22.962], [0.214, 1.04, 19.072], [-1.855, 2.231, 21.005], [-1.852, -0.123, 17.501], [0.202, 1.043, 24.513], [-3.931, 3.431, 22.963], [-1.847, 4.629, 19.118], [-3.927, 5.829, 21.002], [-3.896, 3.479, 17.536], [-1.86, 4.622, 24.516], [-5.999, 7.01, 22.963], [-3.943, 8.218, 19.089], [-6.01, 9.404, 20.988], [-6.009, 7.035, 17.506], [-3.928, 8.2, 24.515], [-12.212, 4.483, 14.028], [-8.598, 5.361, 14.073], [-4.974, 6.244, 14.041], [-1.361, 7.152, 14.003], [-11.533, 0.897, 14.063], [-7.914, 1.777, 14.06], [-4.306, 2.661, 14.024], [-0.7, 3.572, 14.026], [-10.83, -2.676, 14.06], [-7.225, -1.793, 14.071], [-3.614, -0.908, 14.07], [0.008, -0.002, 14.068], [-10.06, 3.125, 12.662], [-6.454, 4.016, 12.658], [-2.838, 4.909, 12.642], [-13.669, 2.23, 12.646], [-9.375, -0.448, 12.664], [-5.764, 0.432, 12.659], [-2.147, 1.325, 12.656], [-12.985, -1.344, 12.66], [-10.745, 6.706, 12.661], [-7.138, 7.591, 12.666], [-3.526, 8.493, 12.657], [-14.362, 5.82, 12.651], [-10.408, 4.915, 10.527], [-6.797, 5.807, 10.528], [-3.183, 6.704, 10.522], [-14.021, 4.023, 10.522], [-9.721, 1.338, 10.528], [-6.11, 2.228, 10.527], [-2.497, 3.119, 10.522], [-13.334, 0.441, 10.523], [-9.032, -2.236, 10.528], [-5.421, -1.35, 10.528], [-1.808, -0.453, 10.524], [-12.645, -3.128, 10.524], [-11.866, 2.685, 10.533], [-8.257, 3.576, 10.536], [-4.646, 4.468, 10.532], [-1.028, 5.365, 10.53], [-11.18, -0.892, 10.537], [-7.569, -0.001, 10.537], [-3.956, 0.89, 10.535], [-0.341, 1.788, 10.535], [-12.554, 6.264, 10.535], [-8.943, 7.154, 10.538], [-5.332, 8.045, 10.537], [-1.718, 8.943, 10.534], [-12.216, 4.47, 8.409], [-8.603, 5.364, 8.409], [-4.99, 6.258, 8.409], [-1.376, 7.152, 8.409], [-11.528, 0.894, 8.409], [-7.915, 1.788, 8.409], [-4.302, 2.682, 8.409], [-0.688, 3.576, 8.409], [-10.84, -2.682, 8.409], [-7.227, -1.788, 8.409], [-3.613, -0.894, 8.409], [0.0, 0.0, 8.409], [-10.066, 3.129, 7.0], [-6.452, 4.023, 7.0], [-2.839, 4.917, 7.0], [-13.679, 2.235, 7.0], [-9.377, -0.447, 7.0], [-5.764, 0.447, 7.0], [-2.151, 1.341, 7.0], [-12.991, -1.341, 7.0], [-10.754, 6.705, 7.0], [-7.14, 7.6, 7.0], [-3.527, 8.494, 7.0], [-14.367, 5.811, 7.0]]}, "structure_after_dft": {"cell_A": [[-2.065, 10.729, 0.0], [-14.453, -3.576, 0.0], [0.0, 0.0, 31.518]], "symbols": ["Bi", "Bi", "Se", "Se", "Se", "Bi", "Bi", "Se", "Se", "Se", "Bi", "Bi", "Se", "Se", "Se", "Bi", "Bi", "Se", "Se", "Se", "Bi", "Bi", "Se", "Se", "Se", "Bi", "Bi", "Se", "Se", "Se", "Bi", "Bi", "Se", "Se", "Se", "Bi", "Bi", "Se", "Se", "Se", "Bi", "Bi", "Se", "Se", "Se", "Bi", "Bi", "Se", "Se", "Se", "Bi", "Bi", "Se", "Se", "Se", "Te", "Te", "Te", "Te", "Te", "Te", "Te", "Te", "Te", "Te", "Te", "Te", "Zr", "Zr", "Zr", "Zr", "Zr", "Zr", "Zr", "Zr", "Zr", "Zr", "Zr", "Zr", "Si", "Si", "Si", "Si", "Si", "Si", "Si", "Si", "Si", "Si", "Si", "Si", "Si", "Si", "Si", "Si", "Si", "Si", "Si", "Si", "Si", "Si", "Si", "Si", "Zr", "Zr", "Zr", "Zr", "Zr", "Zr", "Zr", "Zr", "Zr", "Zr", "Zr", "Zr", "Te", "Te", "Te", "Te", "Te", "Te", "Te", "Te", "Te", "Te", "Te", "Te"], "positions_A": [[-14.238, -0.152, 22.953], [-12.165, 1.031, 19.083], [-14.226, 2.235, 21.029], [-14.225, -0.146, 17.533], [-12.176, 1.046, 24.507], [-16.303, 3.429, 22.962], [-14.249, 4.616, 19.083], [-16.315, 5.808, 21.012], [-16.328, 3.425, 17.543], [-14.24, 4.615, 24.513], [-10.117, -0.141, 22.939], [-8.044, 1.053, 19.037], [-10.1, 2.248, 21.008], [-10.107, -0.153, 17.482], [-8.05, 1.066, 24.495], [-12.173, 3.431, 22.954], [-10.118, 4.626, 19.055], [-12.18, 5.815, 21.004], [-12.192, 3.396, 17.522], [-10.104, 4.64, 24.502], [-14.243, 7.004, 22.952], [-12.178, 8.19, 19.036], [-14.238, 9.373, 21.023], [-14.255, 6.982, 17.495], [-12.181, 8.203, 24.503], [-5.998, -0.133, 22.933], [-3.924, 1.062, 19.048], [-5.988, 2.256, 20.989], [-5.978, -0.116, 17.461], [-3.931, 1.052, 24.495], [-8.053, 3.443, 22.939], [-5.993, 4.647, 19.071], [-8.061, 5.839, 20.982], [-8.046, 3.446, 17.496], [-5.983, 4.641, 24.496], [-10.122, 7.018, 22.94], [-8.066, 8.218, 19.034], [-10.129, 9.401, 20.994], [-10.134, 6.998, 17.466], [-8.057, 8.217, 24.493], [-1.862, -0.144, 22.949], [0.212, 1.038, 19.068], [-1.854, 2.23, 21.013], [-1.852, -0.128, 17.496], [0.201, 1.033, 24.506], [-3.922, 3.435, 22.946], [-1.853, 4.627, 19.106], [-3.923, 5.829, 21.004], [-3.902, 3.473, 17.523], [-1.857, 4.616, 24.506], [-5.993, 7.019, 22.946], [-3.939, 8.216, 19.078], [-6.009, 9.407, 20.986], [-6.006, 7.035, 17.498], [-3.929, 8.197, 24.503], [-12.216, 4.485, 14.032], [-8.601, 5.365, 14.07], [-4.978, 6.247, 14.044], [-1.368, 7.157, 14.006], [-11.539, 0.902, 14.066], [-7.918, 1.78, 14.059], [-4.31, 2.668, 14.021], [-0.704, 3.578, 14.028], [-10.834, -2.672, 14.061], [-7.229, -1.79, 14.065], [-3.618, -0.903, 14.072], [0.004, 0.002, 14.067], [-10.065, 3.13, 12.671], [-6.458, 4.021, 12.667], [-2.842, 4.915, 12.651], [-13.674, 2.236, 12.657], [-9.379, -0.445, 12.673], [-5.767, 0.439, 12.668], [-2.151, 1.333, 12.666], [-12.99, -1.339, 12.672], [-10.752, 6.71, 12.669], [-7.142, 7.598, 12.675], [-3.532, 8.497, 12.668], [-14.367, 5.821, 12.661], [-10.409, 4.919, 10.531], [-6.798, 5.811, 10.531], [-3.184, 6.708, 10.526], [-14.022, 4.027, 10.526], [-9.722, 1.342, 10.532], [-6.111, 2.232, 10.529], [-2.497, 3.124, 10.525], [-13.335, 0.446, 10.528], [-9.033, -2.233, 10.531], [-5.422, -1.345, 10.531], [-1.808, -0.449, 10.529], [-12.646, -3.124, 10.529], [-11.87, 2.685, 10.543], [-8.261, 3.575, 10.545], [-4.65, 4.467, 10.541], [-1.032, 5.365, 10.539], [-11.185, -0.893, 10.547], [-7.573, -0.002, 10.546], [-3.959, 0.891, 10.545], [-0.344, 1.788, 10.546], [-12.558, 6.262, 10.544], [-8.946, 7.154, 10.547], [-5.336, 8.046, 10.546], [-1.722, 8.942, 10.543], [-12.216, 4.47, 8.405], [-8.603, 5.364, 8.405], [-4.99, 6.258, 8.405], [-1.376, 7.152, 8.405], [-11.528, 0.894, 8.405], [-7.915, 1.788, 8.405], [-4.302, 2.682, 8.405], [-0.688, 3.576, 8.405], [-10.84, -2.682, 8.405], [-7.227, -1.788, 8.405], [-3.613, -0.894, 8.405], [0.0, 0.0, 8.405], [-10.066, 3.129, 7.02], [-6.452, 4.023, 7.02], [-2.839, 4.917, 7.02], [-13.679, 2.235, 7.02], [-9.377, -0.447, 7.02], [-5.764, 0.447, 7.02], [-2.151, 1.341, 7.02], [-12.991, -1.341, 7.02], [-10.754, 6.705, 7.02], [-7.14, 7.6, 7.02], [-3.527, 8.494, 7.02], [-14.367, 5.811, 7.02]]}}], "notes_on_the_results": {"notes": ["in the slab's own method the sheet's conduction edge lies at +0.02 eV from the Fermi level, so with 0.1 eV of smearing electrons enter that band and hold the Fermi level there; the electron barrier uses HSE06's edge with its spin–orbit shift, which lies at −0.51 eV from that one", "a negative electron barrier means that there is none, and its size is overstated, by up to 0.51 eV, since in the slab's own method, which has no spin–orbit coupling, that band begins to fill so much later"]}, "run_times": ["starting structure from the learned potential PET-MAD (127 atoms): 39 s on 16 vCPUs (AMD EPYC).", "r²SCAN+rVV10 relaxation in our DFT code (127 atoms): 655 s on 60 vCPUs (Intel Xeon).", "r²SCAN+rVV10 single point in our DFT code (127 atoms): 316 s on 60 vCPUs (Intel Xeon).", "r²SCAN+rVV10 single points on the whole and its two parts in our DFT code (127 atoms): 375 s on 60 vCPUs (AMD EPYC).", "HSE06 run on the free sheet of Bi₂Se₃ for its spin–orbit shifts, without the coupling, started from r²SCAN, in our DFT code (5 atoms): 58 s on 16 vCPUs (Intel Xeon).", "HSE06 run on the free sheet of Bi₂Se₃ for its spin–orbit shifts, with the coupling, started from r²SCAN, in our DFT code (5 atoms): 725 s on 16 vCPUs (Intel Xeon)."]}